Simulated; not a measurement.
{"material": "P6/mmm TaB₂(0001) on P6₃/mmc Nb₄AlC₃(0001)", "family": "joints between two conductors", "design": {"substrate": "Nb4AlC3", "film": "TaB2", "fit": 1}, "method": "One abrupt interface between two stoichiometric slabs in vacuum, at 0 K, with the film strained to the substrate. Indices are on the axes of each space group's standard setting. Each crystal was relaxed beforehand in r²SCAN+rVV10 in VASP. The learned potential PET-MAD ranked its faces and endings, and with D3 chose the arrangement, and but for magnetic metals and some other magnets set the film's thinning and inner displacements and each slab's far face, which DFT holds as they are. r²SCAN+rVV10 in our DFT code (PAW, 480 eV, dipole correction) relaxed up to 6 Å on each side of the interface, and the same atoms of each slab alone, for up to three pairs of endings. The values are those of the pair with the highest work of separation less the cost of its two cuts, which is the potential's less what the bare slabs gain in DFT.", "check_against_measurements": {"summary": "The works were compared with published values for 30 pairs. The 6 pairs of solid elements, whose values rest on estimated surface energies, were 0.27 J/m² off (root mean square), but the 24 of a metal on a carbide, nitride or boride, mostly measured as liquid drops and then raised by 28% (the median by which the solid metals' calculated surface energies exceed their liquids' measured surface tensions), were 1.3 J/m² too high on average, and their differences hardly beat predicting none (1.15 against 1.26 J/m²). The work functions of 41 faces, nearly all of elements, were 0.31 eV off, and 0.11 eV too low on average. Works between other compounds, and the distance, are unchecked. About a fifth of the library was added after this comparison: most of its magnets, ordered alloys and semimetals, every crystal of over 24 atoms, and those with Pr, Nd or a noble gas.", "properties": {"work of separation": {"bar": "missed, with an error in a change of 1.18 J/m², against a bar of 0.45 and 1.44 for predicting no change", "least_change_taken_as_resolved": "1.45 J/m²"}, "contact potential": {"bar": "missed, with an error in a change of 0.41 eV, against a bar of 0.30 and 0.82 for predicting no change", "least_change_taken_as_resolved": "0.45 eV"}}}, "warnings": ["Nothing tests how far the two crystals would react in time, or whether this interface could be grown. Other faces, endings or oxygen contents can give very different values."], "substrate": {"formula": "Nb4AlC3", "space_group": "P6_3/mmc", "lattice_lengths_A": [3.135, 3.135, 24.262], "face": "(0001)", "cells_in_the_ending": 1, "outer_planes_before_relaxing": "Nb, C at 1.2 Å, Nb at 2.5 Å", "on_the_relaxed_bare_face": "each element's outermost atom lies at a depth of 0.0 Å for Nb, 1.1 Å for C and 9.8 Å for Al", "bare_work_function_eV": 4.6}, "film": {"formula": "TaB2", "space_group": "P6/mmm", "lattice_lengths_A": [3.082, 3.082, 3.31], "face": "(0001)", "cells_in_the_ending": 1, "outer_planes_before_relaxing": "Ta, B₂ at 1.7 Å", "on_the_relaxed_bare_face": "each element's outermost atom lies at a depth of 0.0 Å for Ta and 1.5 Å for B", "note": "The lattice lengths are the unstrained crystal's, and the bare levels the strained film's.", "bare_work_function_eV": 4.9}, "fit": "1 cell of TaB₂(0001) on 1 of Nb₄AlC₃(0001), with [2-1-10] along [11-20], in 8.5 Å² and 20 atoms; the film is strained by +1.7% and +1.7% in the plane and −1.0% along its normal", "values": {"work_of_separation_J_per_m2": 5.86, "shortest_distance_across_A": 3.04, "contact_potential_eV": 0.3}, "standard_errors": {"work_of_separation_J_per_m2": 0.05, "contact_potential_eV": 0.69, "shortest_distance_across_A": 0.3}, "definitions": {"work_of_separation_J_per_m2": "The energy to part the interface into two relaxed slabs, with the film still strained.", "shortest_distance_across_A": "The shortest distance between an atom of the substrate and one of the film.", "contact_potential_eV": "The film's work function less the substrate's, on the bare faces that join.", "standard_errors": "Rough allowances for tied endings, a field in a slab, charge in r²SCAN's bands or a semimetal's gap on the k-mesh. They aren't statistical, and leave out the method's own error."}, "search": ["the learned potential PET-MAD, with D3's dispersion, relaxed 32 placings of 4 pairs of endings, and has a work of separation of 6.39 J/m² for this one", "Nb₄AlC₃ ends, before relaxing and in one cell of its face, in Nb, C at 1.2 Å, Nb at 2.5 Å", "TaB₂ ends, before relaxing and in one cell of its face, in Ta, B₂ at 1.7 Å"], "other_endings": ["in the same DFT with TaB₂ ending in B₂, Ta at 1.7 Å, which ranks 0.07 J/m² behind: contact potential +1.68 eV and work of separation 5.77 J/m², with a bare work function of 6.28 eV for TaB₂ and B–Nb nearest across (its joined cell's furthest atom, of Nb, moved 0.09 Å)", "in the same DFT with Nb₄AlC₃ ending in Al, Nb at 2.3 Å, which ranks 0.50 J/m² behind: contact potential +0.62 eV and work of separation 5.36 J/m², with a bare work function of 4.27 eV for Nb₄AlC₃ and Ta–Al nearest across (its joined cell's furthest atom, of Ta, moved 0.12 Å)", "another pair of endings ties with the first, in this ranking or in the potential's alone, so its values could have come first"], "bonding": "shortest distance across 3.04 Å (Ta–Nb, the film's atom first); contacts within 1.17 times their covalent radii and 0.7 Å of both atoms' shortest: Ta–Nb 35.2 per nm² at 3.04–3.06 Å", "structure": {"cell_A": [[3.135, 0.0, 0.0], [-1.568, 2.715, 0.0], [0.0, 0.0, 38.4]], "symbols": "Al Nb C Nb C Nb C Nb B B Ta B B Ta B B Ta B B Ta", "substrate_atoms": 8, "positions_from_the_learned_potential_A": [[1.57, 0.9, 7.42], [3.13, 0.0, 9.63], [-0.0, 1.81, 10.81], [1.57, 0.91, 12.11], [3.13, 0.0, 13.44], [0.0, 1.81, 14.76], [1.56, 0.91, 16.09], [3.13, 0.0, 17.27], [1.57, 0.91, 30.98], [3.13, 0.0, 30.98], [-0.0, 1.81, 29.37], [1.56, 0.91, 27.76], [3.13, 0.0, 27.76], [-0.0, 1.81, 26.14], [1.56, 0.91, 24.5], [3.13, 0.0, 24.5], [-0.0, 1.81, 22.87], [1.56, 0.91, 21.23], [3.13, 0.0, 21.26], [-0.01, 1.82, 19.69]], "relaxed_positions_A": [[1.57, 0.9, 7.42], [3.13, 0.0, 9.63], [-0.0, 1.81, 10.81], [1.57, 0.91, 12.11], [3.14, -0.0, 13.43], [0.0, 1.81, 14.77], [1.56, 0.91, 16.08], [3.14, -0.0, 17.26], [1.56, 0.91, 31.0], [3.12, 0.0, 31.0], [-0.01, 1.81, 29.4], [1.55, 0.91, 27.78], [3.12, 0.01, 27.78], [-0.01, 1.82, 26.16], [1.55, 0.91, 24.53], [3.12, 0.01, 24.53], [-0.02, 1.82, 22.9], [1.55, 0.91, 21.24], [3.12, 0.01, 21.27], [-0.02, 1.82, 19.72]], "largest_force_eV_per_A": 0.039}, "run_times": ["structure search with the learned potential PET-MAD and D3 (20 atoms): 65 s on 16 vCPUs (Intel Xeon).", "r²SCAN+rVV10 relaxation of a slab in our DFT code, 7 runs (8 to 20 atoms): 20 to 40 s each on 16 vCPUs (AMD EPYC, Intel Xeon).", "r²SCAN+rVV10 single point of a slab in our DFT code, 7 runs (8 to 20 atoms): 7 to 28 s each on 16 vCPUs (AMD EPYC, Intel Xeon)."]}